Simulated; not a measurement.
{"title": "On Cu(111) with an adatom, one Cu atom takes 2 Me₂amd", "sort": "ligands on a metal's adatom", "process": "A model of a step in thermal atomic layer etching. Materials and reagents are varied systematically, so this pair needn't be a known or workable etch.", "surface": "Cu(111) with an adatom. The reacting atom is the added Cu. It starts with 3 Cu as neighbours.", "notation": "Each energy is that of its equation's right side less the left, so it's negative where energy is released. What isn't in square brackets is a gas. Me₂amd is N,N'-dimethylacetamidinate.", "series": [{"series": "On metals with an adatom, a metal atom takes 2 Me₂amd", "what_changes": "the surface", "here": "Cu(111) with an adatom"}, {"series": "On a face-centred cubic metal's (111) face with an adatom, a metal atom takes 2 Me₂amd", "what_changes": "the metal", "here": "Cu"}, {"series": "On Cu(111) with an adatom, one Cu atom takes 2 of an anionic ligand", "what_changes": "the ligand", "here": "Me₂amd"}, {"series": "On Cu(111) with an adatom, one Cu atom takes one Me₂amd after another", "what_changes": "their number", "here": 2}], "method": {"slab": "The slab was cut from the crystal at r²SCAN+rVV10's lattice, with 3 atomic layers, of which the lowest is held at the bulk's places. One further atom sits where the crystal would go on. For this record DFT relaxed all but the 25 held atoms of the slab's 76 (Cu₇₆), in a periodic cell of 12.59 by 12.59 Å at 60° (1.37 nm²) that is 25 Å high.", "dft": "Plane-wave PAW DFT in our DFT code, with a cutoff of 570 eV (around which the plane waves fade out), a 3×3 mesh of k-points centred on Γ, Gaussian smearing of 0.1 eV and a dipole correction. Each gas is one molecule in a box, at the same cutoff. Structures were converged on r²SCAN+rVV10's own forces, to 0.03 eV/Å unless a doubt says otherwise, by our optimiser, in which a learned potential only chooses the next point. Each energy is then a single point with a search for lower electronic states, magnetic ones included. The values in rev-vdW-DF2 and RPBE are such single points on r²SCAN+rVV10's structures, and not those methods' own minima or saddles. RPBE has no dispersion term, so can put a state that dispersion binds, as it does a large adsorbed molecule, far too high.", "search": "Each changed surface was searched with the potential PET-MAD-S 1.6, learned from r²SCAN without spin, with D3(BJ) added, in 144 relaxations from random starts, short hot dynamics and ligands placed anew. The lowest forms were then annealed and ranked again by a second learned potential, for further starts. Only forms in which every ligand is whole and bonded to the reacting atom, and no other metal atom has moved by over 1.6 Å, were counted. Each ligand also had to be no more than 0.3 Å further from the adatom than from the terrace. Molecules' shapes and spins were searched with the learned potential OrbMol-v2. DFT relaxed the lowest one or few of each, and its own lowest is given. A lower form may exist.", "crystal": "The bulk crystal is Cu in the space group Fm-3m, relaxed in r²SCAN+rVV10, with a 22×22×22 mesh of k-points."}, "known_errors": ["This sort of step hasn't been checked against measurements on surfaces.", "A search with twice the effort and another seed led DFT to a form of one of the changed surfaces over 0.1 eV lower in 11 of 46 repeated cases (by up to 1.33 eV). Those repeats were made without any deeper search. On halides, slabs with 1.5 to 2.1 times the atoms changed 12 cases' energies by 0.076 eV on average (2.1% of their mean size), and by at most 0.22. VASP, on the same structures and where it found the same total moments, changed 26 cases' energies by 0.035 eV on average (1.3% of their mean size), and by at most 0.18. A finer k-mesh changed 24 cases' energies by 0.007 eV on average (0.2% of their mean size), and by at most 0.08.", "Molecules and crystals passed our check of the changes between like cases, against measured or tabulated enthalpies, which include the vibrations that these energies lack. r²SCAN+rVV10's mean errors, with their shares of the enthalpies' mean size, were 0.17 eV (5%) for 19 sublimations of halides, 0.10 eV (9%) for 13 gaseous dimers and adducts, 0.31 eV (33%) for 9 gas reactions that each exchange two to four F for Cl (half of it from InF₃ alone) and 0.33 eV (35%) for 4 reactions that form gaseous acetylacetonates. In the first two groups its values mostly lie above the enthalpies. On r²SCAN+rVV10's structures the four shares were 4, 8, 50 and 52% in HSE06-D3(BJ); 11, 10, 39 and 46% in rev-vdW-DF2; 43, 42, 41 and 53% in RPBE; 4, 5, 35 and 24% in ωB97M-V.", "Energies are electronic ones, extrapolated to no smearing, with no zero-point, thermal or entropy terms and no spin–orbit coupling. They hold for this slab and coverage, and the slab's size wasn't varied for this case.", "These are differences between minima. No barrier was calculated, nor any decomposition of the ligands, and each gas is the one written molecule, though some would condense or form larger ones."], "values": [{"quantity": "energy to take up the last ligand from its acid", "definition": "[the surface with 1 Me₂amd on its Cu atom] + H(Me₂amd) → [the surface with 2 Me₂amd on its Cu atom] + 0.5 H₂", "eV": {"r²SCAN+rVV10": -1.44, "rev-vdW-DF2": -1.13, "RPBE": 0.29}, "agreement": "The 2 methods with dispersion agree on the sign, and span 0.31 eV, or 22% of r²SCAN+rVV10's value. RPBE, without dispersion, has the opposite sign to r²SCAN+rVV10."}, {"quantity": "energy for the atom to leave with its ligands", "definition": "[the surface with 2 Me₂amd on its Cu atom] → [the surface without its Cu atom] + Cu(Me₂amd)₂", "eV": {"r²SCAN+rVV10": 3.77, "rev-vdW-DF2": 3.27, "RPBE": 0.54}, "agreement": "The 2 methods with dispersion agree on the sign, and span 0.50 eV, or 13% of r²SCAN+rVV10's value. RPBE, without dispersion, has the same sign as r²SCAN+rVV10."}, {"quantity": "energy of the whole removal from this site", "definition": "[the starting surface] + 2 H(Me₂amd) → [the surface without its Cu atom] + Cu(Me₂amd)₂ + H₂", "eV": {"r²SCAN+rVV10": 1.13, "rev-vdW-DF2": 1.31, "RPBE": 1.34}, "agreement": "The 2 methods with dispersion agree on the sign, and span 0.18 eV, or 16% of r²SCAN+rVV10's value. RPBE, without dispersion, has the same sign as r²SCAN+rVV10."}, {"quantity": "energy of the whole removal from the bulk crystal", "definition": "[one Cu atom's share of the bulk crystal] + 2 H(Me₂amd) → Cu(Me₂amd)₂ + H₂", "eV": {"r²SCAN+rVV10": 2.1, "rev-vdW-DF2": 2.14, "RPBE": 2.05}, "agreement": "The 2 methods with dispersion agree on the sign, and span 0.04 eV, or 2% of r²SCAN+rVV10's value. RPBE, without dispersion, has the same sign as r²SCAN+rVV10."}], "states": {"about": "All of these are r²SCAN+rVV10's, unless a key names another method. An atom's number is its place in the cell, and a bonded neighbour is any atom within about 1.3 times the sum of the covalent radii. Atoms' moments are Hirshfeld's. Where a molecule has no bound empty level, its LUMO is a state of its box. A d band's centre is taken from 10 eV below the Fermi level to 5 eV above. The dipole is the whole cell's, and is positive where its positive end is on top. Numbers differ from state to state. Positions are those of the reacting atom, its ligands and their bonded neighbours, or of the atoms around a vacancy, with the vacuum along +z.", "each": [{"state": "the starting surface", "formula": "Cu₇₆", "bonded_neighbours_Å": {"Cu76": "Cu64 2.35, Cu68 2.35, Cu63 2.36"}, "bonds_that_tie_it_to_the_surface_Å": {"Cu76": [2.35, 2.35, 2.36]}, "bader_charges_e": {"Cu76": 0.03}, "work_function_eV": 4.63, "d_band_centres_from_the_fermi_level_eV": {"Cu76": -1.97}, "dipole_e_Å": 0.21, "positions_Å": "Cu63 7.53 4.35 10.07; Cu64 10.09 4.35 10.07; Cu68 8.81 6.57 10.07; Cu76 8.82 5.09 11.90"}, {"state": "the surface with 1 Me₂amd on its Cu atom", "formula": "Cu₇₆C₄H₉N₂", "other_starts_relaxed_by_dft_lie_higher_by_eV": [0.0, 0.06, 0.15, 0.53], "bonded_neighbours_Å": {"Cu76": "N81 2.01, Cu63 2.30, Cu68 2.32, Cu67 2.64, Cu64 2.68"}, "bonds_that_tie_it_to_the_surface_Å": {"Cu76": [2.3, 2.32, 2.64, 2.68]}, "ligands'_bonds_to_metal_atoms_Å": ["Me₂amd: N77–Cu59 2.00, N81–Cu64 2.11, N81–Cu76 2.01"], "rise_from_its_starting_place_Å": -0.07, "bader_charges_e": {"Cu76": 0.25, "N77": -1.25, "N81": -1.2, "sum over the ligands": -0.49}, "work_function_eV": 3.76, "d_band_centres_from_the_fermi_level_eV": {"Cu76": -2.28}, "dipole_e_Å": 0.85}, {"state": "the surface with 2 Me₂amd on its Cu atom", "formula": "Cu₇₆C₈H₁₈N₄", "other_starts_relaxed_by_dft_lie_higher_by_eV": [0.0, 0.02], "bonded_neighbours_Å": {"Cu76": "N92 1.95, N81 1.95, Cu68 2.39, Cu63 2.47, Cu67 2.77, Cu64 2.78"}, "bonds_that_tie_it_to_the_surface_Å": {"Cu76": [2.39, 2.47, 2.77, 2.78]}, "ligands'_bonds_to_metal_atoms_Å": ["Me₂amd: N77–Cu69 2.02, N81–Cu64 2.11, N81–Cu76 1.95", "Me₂amd: N92–Cu67 2.11, N92–Cu76 1.95, N96–Cu72 2.01"], "rise_from_its_starting_place_Å": 0.1, "bader_charges_e": {"Cu76": 0.54, "N77": -1.25, "N81": -1.19, "N92": -1.19, "N96": -1.25, "sum over the ligands": -1.04}, "work_function_eV": 3.0, "d_band_centres_from_the_fermi_level_eV": {"Cu76": -2.87}, "dipole_e_Å": 1.43, "positions_Å": "Cu63 7.51 4.31 9.99; Cu64 10.02 4.36 10.24; Cu67 6.31 6.50 10.25; Cu68 8.82 6.59 9.95; Cu69 11.33 6.56 10.25; Cu72 7.56 8.74 10.26; Cu76 8.23 5.54 12.00; N77 11.31 6.42 12.26; C78 12.10 7.41 12.96; C79 10.81 5.41 12.93; C80 11.25 5.09 14.33; N81 9.89 4.58 12.34; C82 9.61 3.31 13.02; H83 12.15 8.31 12.34; H84 11.66 7.70 13.92; H85 13.13 7.08 13.13; H86 10.40 5.10 15.02; H87 11.67 4.08 14.36; H88 12.00 5.78 14.69; H89 9.25 3.45 14.05; H90 8.83 2.79 12.47; H91 10.49 2.66 13.03; N92 6.57 6.50 12.35; C93 5.62 5.62 13.03; C94 6.84 7.72 12.94; C95 6.35 7.93 14.34; N96 7.46 8.65 12.26; C97 7.92 9.84 12.96; H98 5.55 4.69 12.47; H99 5.92 5.38 14.06; H100 4.61 6.06 13.04; H101 6.77 7.18 15.02; H102 6.59 8.92 14.72; H103 5.27 7.81 14.37; H104 8.39 9.60 13.92; H105 8.67 10.34 12.34; H106 7.11 10.56 13.13"}, {"state": "H(Me₂amd)", "formula": "C₄H₁₀N₂", "other_starts_relaxed_by_dft_lie_higher_by_eV": [0.05], "bonded_neighbours_Å": {"H1": "N2 1.00"}, "bader_charges_e": {"H1": 0.39, "N6": -1.24}}, {"state": "H₂", "formula": "H₂", "bonded_neighbours_Å": {"H1": "H2 0.74"}, "bader_charges_e": {"H1": 0.0, "H2": 0.0}}, {"state": "the surface without its Cu atom", "formula": "Cu₇₅", "work_function_eV": 4.79, "dipole_e_Å": 0.0}, {"state": "Cu(Me₂amd)₂", "formula": "CuC₈H₁₈N₄", "bonded_neighbours_Å": {"Cu1": "N21 1.98, N2 1.98, N6 1.98, N17 1.98"}, "bader_charges_e": {"Cu1": 1.07, "N2": -1.29, "N6": -1.29, "N17": -1.29, "N21": -1.29}, "moments_muB": {"molecule": 1.0, "Cu1": 0.61}, "homo_lumo_gap_eV": {"r²SCAN+rVV10": 1.64}, "positions_Å": "Cu1 10.06 9.51 9.52; N2 11.19 8.33 8.41; C3 11.50 6.97 8.06; C4 11.84 9.37 7.92; C5 12.96 9.25 6.93; N6 11.36 10.51 8.41; C7 11.87 11.81 8.07; H8 10.84 6.30 8.61; H9 12.53 6.69 8.31; H10 11.35 6.76 6.99; H11 13.35 10.22 6.64; H12 12.61 8.73 6.03; H13 13.76 8.65 7.35; H14 12.93 11.94 8.35; H15 11.78 12.04 7.00; H16 11.30 12.56 8.61; N17 8.93 10.70 10.64; C18 8.62 12.07 10.96; C19 8.27 9.66 11.12; C20 7.14 9.72 12.10; N21 8.75 8.52 10.62; C22 8.23 7.23 10.98; H23 9.32 12.72 10.43; H24 7.61 12.36 10.66; H25 8.73 12.29 12.03; H26 7.37 9.10 12.98; H27 6.24 9.30 11.65; H28 6.94 10.73 12.43; H29 7.15 7.13 10.77; H30 8.74 6.47 10.39; H31 8.38 6.98 12.04"}]}, "run_times": ["r²SCAN+rVV10 relaxation in our DFT code, with the learned potential PET-MAD choosing the steps, 10 runs (75 to 106 atoms): 190 to 1,068 s each on 16 vCPUs (AMD EPYC).", "r²SCAN+rVV10 single point in our DFT code, with a search for lower electronic states, 10 runs (75 to 106 atoms): 883 to 2,322 s each on 16 vCPUs (AMD EPYC, Intel Xeon).", "rev-vdW-DF2 single point in our DFT code, with a search for lower electronic states, 4 runs (75 to 106 atoms): 421 to 643 s each on 16 vCPUs (AMD EPYC, Intel Xeon).", "RPBE single point in our DFT code, with a search for lower electronic states, 4 runs (75 to 106 atoms): 317 to 440 s each on 16 vCPUs (AMD EPYC, Intel Xeon).", "search for low forms with the learned potential PET-MAD and D3(BJ), 3 runs (75 to 106 atoms): 956 to 1,834 s each on 16 vCPUs (AMD EPYC, Intel Xeon).", "anneals by molecular dynamics, and relaxations with a learned potential, and not DFT, 3 runs (75 to 106 atoms): 102 to 143 s each on one shared H100.", "search for a molecule's low forms with the learned potential OrbMol-v2, 3 runs (2 to 31 atoms): 16 to 279 s each on 8 vCPUs (AMD EPYC).", "r²SCAN+rVV10 relaxation of a molecule in our DFT code, with the learned potential OrbMol-v2 choosing the steps, 4 runs (2 to 31 atoms): 10 to 285 s each on 16 vCPUs (AMD EPYC).", "r²SCAN+rVV10 single point of a molecule in our DFT code, with a search for lower electronic states, 3 runs (2 to 16 atoms): 37 to 47 s each on 8 vCPUs (AMD EPYC).", "rev-vdW-DF2 single point of a molecule in our DFT code, with a search for lower electronic states, 2 runs (2 to 16 atoms): 16 to 47 s each on 8 vCPUs (AMD EPYC).", "RPBE single point of a molecule in our DFT code, with a search for lower electronic states, 2 runs (2 to 16 atoms): 8 to 29 s each on 8 vCPUs (AMD EPYC).", "r²SCAN+rVV10 single point of a molecule in our DFT code, with a search for lower electronic states (31 atoms): 138 s on 16 vCPUs (AMD EPYC).", "rev-vdW-DF2 single point of a molecule in our DFT code, with a search for lower electronic states (31 atoms): 80 s on 16 vCPUs (AMD EPYC).", "RPBE single point of a molecule in our DFT code, with a search for lower electronic states (31 atoms): 68 s on 16 vCPUs (Intel Xeon).", "r²SCAN+rVV10 single point of the bulk crystal in our DFT code, with a search for lower electronic states (1 atoms): 5 s on 16 vCPUs (AMD EPYC).", "rev-vdW-DF2 single point of the bulk crystal in our DFT code, with a search for lower electronic states (1 atoms): 6 s on 16 vCPUs (AMD EPYC).", "RPBE single point of the bulk crystal in our DFT code, with a search for lower electronic states (1 atoms): 5 s on 16 vCPUs (AMD EPYC)."]}